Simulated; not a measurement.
{"film": "Mo", "face": "Mo(110)", "precursor": "MoO2I2", "co_reactants": ["NH3", "H2"], "about": "A calculated cycle of thermal atomic layer deposition (ALD), in growth on one face of the film itself, so it says nothing of nucleation on another material. Its values are calculated, and use a measurement only where they say so. The precursor and the process may never have been tried, and volatility wasn't calculated. * marks an adsorbed species, (g) a gas and (s) a solid. Formulas show which atoms are joined, and no multiple bonds.", "caveat": "In rev-vdW-DF2's tests of this slab with Cl, CO and an adatom, a finer k-mesh than the energies' moved an energy of adsorption by up to 0.03 eV (1.5%), a wider cell (where the site was the same) by 0.02 eV (0.8%), and more held layers by 0.02 eV (0.9%), where the percentages are of those energies' mean size.", "series": ["Thermal ALD on Mo(110) with NH3 and then H2, in which the metal's precursor changes", "Thermal ALD on Mo(110) from MoO2I2, in which the co-reactant changes", "Thermal ALD from MoO2I2 and NH3 and then H2, in which the film or its face changes"], "conditions": "MoO2I2 at 10 Pa for 2 s, then NH3 at 100 Pa for 10 s, then H2 at 100 Pa for 10 s, each followed by 5 s in vacuum.", "method": {"slab": "The slab was cut from the crystal at rev-vdW-DF2's lattice (a = 3.149 Å), and is 6.7 Å thick, with its lowest 50% of atoms held.", "dft": "Plane-wave PAW DFT in our DFT code. Each adsorbed fragment and each step was calculated alone on a slab about 11 to 14 Å wide. Learned potentials proposed poses and paths, and rev-vdW-DF2 gave the structures and the adsorbates' harmonic vibrations. r²SCAN+rVV10, optB88-vdW and RPBE are single points on those. optB88-vdW is close kin to rev-vdW-DF2, so their agreement shows little. RPBE has no dispersion, and can leave a molecule unbound on those structures, which acts as a false barrier to its landing, so its kinetics means little for bulky precursors.", "network": "The steps were listed by rule: the loss of each ligand, the scissions of small fragments, chosen transfers of H and of ligands, and the ways to volatile products. A step outside that list may be faster. A metal complex or silane that any of our cycles doses is taken only in the pose in which it lands, even where a step makes it on the face. Some have a form that is lower by 0.2 to about 2 eV, so such a step can be far too slow.", "rates": "Harmonic transition-state theory, on the adsorbates' own modes less a saddle's lowest, with those under 50 cm⁻¹ raised to that, and ideal gases with their full entropy. There's no tunnelling, and equivalent paths count once. Diffusion and a molecule's landing in its adsorbed state are assumed to have no barrier. An atom joins or leaves a solid, with no barrier, as a bare adatom. On a flat face a lone one usually lies well above the solid, so the last ligand may leave more easily at a real step or island. A metal atom can also do so with one of the face's O, as at a kink, and in a further run with one halogen. Either can give etching, which may or may not be real. Where DFT's layers of a compound film's own elements, or of Al or Zn, gather into islands, atoms also pass straight between those and the solids, which can speed etching as well as growth, though a step's values are a lone adatom's. Other atoms first have to leave theirs.", "simulation": "Our own mean-field rate equations, with 15 sites a nm² and nothing fitted to measurements, ran from the clean face for up to 100 cycles. Residues can go on building up for thousands, so even a growth that isn't marked as still changing may later fall, or stop. By-products never return, one with a metal, Si or B but no C or H leaves no faster than its vapour pressure in that functional allows (where it isn't also a reactant, and the calculated solids and 100 Pa of O2 can make it up; RPBE's is often many powers of ten above the others', and can give false etching), and the face keeps its structure. In a cycle, residues stay on top and block the face, and a solid that their chemical potentials favour is only noted. The precursor was also run by itself, on the steps that all its cycles on this face share, and once more with its metal's carbides, nitrides, oxides and phosphides free to grow and one atomic layer of the film within reach. Any carbon of its own can also become graphite, with no barrier, in a third such run, and in no other. In those three its own O, and its N except on a nitride, are crowded as its other fragments are. No other solid has a surface of its own, so the model can miss the growth of an oxide that ends a real window. The cycles ended sooner only where they repeated exactly, or were very slow to integrate. Any others are marked as still changing if their deposit varied by over 5% plus 0.005 atoms a nm² in the last 30, unless they swing. A swing's mean can depend on the time steps. Bare foreign adatoms that are under 1e-20 a site name no solid, unless the face also holds islands of them, or bare carbon chains. A gas whose solids weren't calculated is assumed to have another halide's vapour pressure: MoOI4 takes MoOBr4's. In rev-vdW-DF2 at 300 °C, 37 pairs of one metal's like chlorides, bromides and iodides, of which at least one was under 100 Pa, differed by a mean 0.8 powers of ten (6% of the free energy of vaporisation), and Mo's and Rh's fluorides by up to 4.", "crowding": "A fragment's binding weakens as in DFT's layers of it, or of one with the same two or more atoms other than H, and steeply beyond the densest, which a small cell can make too sharp for a large ligand. Any other, and NH3, is raised by the layer's spreading pressure times its van der Waals footprint, and if it's volatile by at most its binding. Any attraction in DFT's layers is left out, unless single atoms gather into islands. A gas with a calculated vapour pressure counts as volatile above 1e-4 Pa, a sharp switch that can itself start or stop the growth. Only this cycle's own layers lend their curves, so another cycle on this face may crowd the same fragment differently. A molecule that may lie on top of the layer takes almost no room, so one that evaporates slowly can pile up past a layer. A metal complex's saddle is raised as its reactants are, and any other by the mean of its two sides. There are no hydrogen bonds between unlike species, so NH3 and H2O are hindered too much. In 5678 of our rev-vdW-DF2 calculations of a fragment or a saddle in a layer of another, made after this rule was chosen, the mean rise was 0.52 eV, and 0.80 eV by this rule, whose mean error was 0.50 eV (77% of the rises' mean size). 40% of those layers were of O, CO, Cl or F, and 75% on pure metals. A full layer can jam, since a step's products need their whole size in it, which can give a false lack of growth. Growth can be very sensitive to those sizes: making one residue 7% smaller cut one cycle's a hundredfold, and giving fragments that differ only in H their own sizes, in place of one, moved some onsets by over 200 K, in several functionals alike. The model also assumes that H crowds only H, that bare metal atoms crowd only each other, that a co-reactant's own O, N, halogen, Si, B, Al or Zn species crowd only each other (but for O beside a halide or oxide precursor), and that all the rest crowd each other. In DFT's layers those groups do crowd each other. The assumption stands in for a real layer's defects and for reactions on top of it, so the groups' amounts can add up to more than a real face holds. One further run has a single group."}, "checks_against_measurements": ["This model missed our pass mark against published processes (70% of each outcome right, and temperatures within 50 K, better than guessing their median and 75% in order). So did an earlier version, whose cases guided its changes. It ran at its own doses, on flat faces, and is fitted to no case, but wasn't built blind to any. Growth counted, self-limited or not, at any temperature that the paper tried, unless one foreign solid stayed favoured. The figures are rev-vdW-DF2's. Its new cases are too few for a pass. Of 6 processes that grew the metal, it grew it in 3, but all of those are just old cases with one more dose. In 6 that grew an oxide or a nitride, it grew no metal, but nothing else either. For 7 precursors, its temperatures of decomposition were a mean 219 K from the published ones (42% of the absolute temperature; +162 K with its sign), or 120 K (23%; +40 K) if their carbon can become graphite, against 85 K for guessing their median. Many of the published ones are only upper bounds, and one is disputed. On the old cases, which are no test of the changes, it grew the metal in 19 of the 24 that did (RPBE in 4, and rev-vdW-DF2 in 2 if every adsorbate crowds every other), and wrongly in 3 of the 11 that didn't. It was off by 78 K (16%; +58 K) in 18 lowest reported temperatures of growth, against 47 K for guessing, and by 267 K (50%; +255 K) in 8 of decomposition, or 126 K (24%; +37 K) with graphite, against 86 K. Temperatures outside 50 to 650 °C count as those ends, and without graphite 9 of the 15 precursors didn't decompose below 650 °C. Most of the processes that grew the metal burn the ligands of Ru, Rh or Ir, and none confirms the model's growth from a chloride, or of a silicide or an aluminide.", "Against the tabulated enthalpies of 26 whole reactions of 12 precursors (halides, carbonyls and RuO₄), for each molecule of precursor, the mean absolute error was 1.57 eV (47% of the mean size) in rev-vdW-DF2, 1.59 (47%) in r²SCAN+rVV10, 1.94 (57%) in optB88-vdW and 1.76 (52%) in RPBE. Every one was too far uphill in every method, so the methods' spread doesn't show this error. VASP repeated three of them in all but RPBE, and was a further 0.05 to 0.36 eV uphill (2% to 13% of the error). In rev-vdW-DF2, 93 differences between them of over 0.3 eV (5.1 on average) were 15% off, and 95% had the right sign. So rev-vdW-DF2 missed our pass mark (0.5 eV and 15%). For 3 that burn two precursors' ligands, the mean absolute error was 5.53 eV (8.9% of the mean size) in rev-vdW-DF2, 4.46 (7.1%) in r²SCAN+rVV10, 5.67 (9.1%) in optB88-vdW and 4.88 (7.8%) in RPBE. So rev-vdW-DF2 missed our pass mark (the same).", "Against 15 barriers of small molecules on Ru, Rh, Ir and NiAl, derived from measurements (three are those of functionals that match molecular beams, one of them RPBE), the mean absolute error was 0.41 eV (46% of the mean size) in rev-vdW-DF2, 0.50 (55%) in r²SCAN+rVV10, 0.35 (39%) in optB88-vdW and 0.16 (18%) in RPBE. On average rev-vdW-DF2 put the 7 from the gas 0.56 eV (77%) too low, the 5 splittings on the surface 0.29 eV (31%) too low and the 3 recombinations 0.28 eV (22%) too high. In rev-vdW-DF2, 29 differences between them of over 0.2 eV (0.87 on average) were 58% off, and 86% had the right sign. So rev-vdW-DF2 missed our pass mark (0.2 eV and 25%, with differences under 50% off and 85% right in sign). RPBE met it. Trends between faces are barely tested. No measured case had a halogen, a precursor or a large ligand, or was on Mo or a silicide.", "Against 9 binding energies of H, O and small molecules on Ru, Rh and Ir, derived from measurements, the mean absolute error was 0.33 eV (29% of the mean size) in rev-vdW-DF2, 0.49 (43%) in r²SCAN+rVV10, 0.33 (29%) in optB88-vdW and 0.29 (25%) in RPBE. In rev-vdW-DF2, all of them were too strong. RPBE's error is mostly that of NH₃ and two alkanes, which it binds too weakly or not at all. In rev-vdW-DF2, 7 differences between them of over 0.2 eV (0.61 on average) were 25% off, and 100% had the right sign. So rev-vdW-DF2 missed our pass mark (0.2 eV and 25%, with differences under 50% off and 85% right in sign). Trends between faces are barely tested. No measured case had a halogen, a precursor or a large ligand, or was on Mo or a compound."], "this_network": {"fragments": 37, "steps": {"with a saddle": 53, "with no saddle on their lowest proposed path": 3, "with an estimated top": 1, "dropped, since a fragment of theirs falls apart by itself": 6, "left out for want of a value": 2}, "layers": 9, "left_out": ["MoI* + H* → Mo* + HI*", "NH3* + I* → NH2* + HI*"]}, "how_steps_are_given": "Each functional's list is the reaction energy and the barrier (electronic, in eV), and log10 of the rate constant per second at 200, 300 and 400 °C. All are for the bare face, and count from reactants that lie apart, so crowding changes them. A rate is the constant times each reactant's coverage, and a landing's is for one site at its dose's pressure. The bonds and the prefactor are rev-vdW-DF2's, and the prefactor goes with the electronic barrier at 300 °C. The lists of fastest steps rank only scissions, chosen transfers and desorption, and not additions or most other reverse steps, which may be faster.", "cycle": {"simulation": "rev-vdW-DF2's at 400 °C", "outcome": "no growth of Mo, with solid MoN favoured", "route": "A closed route for one unit of film, which doesn't run at any useful rate. It's pieced together from the commonest steps in any of that simulation's cycles, with a preference for taking up a co-reactant and for ordinary by-products. On balance this route takes up no NH3.", "net": {"reaction": "MoO2I2(g) + 3 H2(g) → Mo(s) + 2 H2O(g) + 2 HI(g)", "electronic energy, and free energy at 200, 300 and 400 °C with each gas at 1 bar, in eV": {"rev-vdW-DF2": [0.58, 0.73, 0.7, 0.68], "r²SCAN+rVV10": [0.41, 0.57, 0.54, 0.51], "optB88-vdW": [0.91, 1.07, 1.04, 1.01], "RPBE": [0.82, 0.98, 0.95, 0.93]}, "agreement": "The functionals agree on the sign at 300 °C, where they differ by up to 0.50 eV, or 62% of its mean size.", "by_other_methods": {"about": "Enthalpy at 298 K, partly from measurement. The gases and the solid's free atoms are in each method, in Gaussians, with rev-vdW-DF2's vibrations. The atoms condense by their elements' measured enthalpies of sublimation (CRC Handbook, 2000), and a compound forms from its elements in rev-vdW-DF2. It has no spin–orbit coupling, whose lowering of a heavy atom would put deposition further downhill. No rate or simulation uses it. Against the tabulated enthalpies of 12 reductions of gaseous halides and oxides by H₂, the mean absolute error was 0.46 eV (20% of the mean size) in ωB97M-V, 0.55 (23%) in ωB97M(2) and 0.35 (15%) in CCSD(T). So ωB97M-V missed our pass mark (0.5 eV and 15%). On the 26 reactions by which the slabs' methods were checked, the mean absolute error was 0.72 eV (21% of the mean size) in ωB97M-V, 0.85 (25%) in ωB97M(2) and 0.32 (9.4%) in CCSD(T). On the 3 that burn ligands, the mean absolute error was 1.68 eV (2.7% of the mean size) in ωB97M-V, 1.68 (2.7%) in ωB97M(2) and 0.32 (2.1%) in CCSD(T) (on the 1 that gave a value). No scored case had Rh or Ir.", "enthalpy_at_25_°C_eV": {"CCSD(T)": -0.52, "ωB97M-V": -1.25, "ωB97M(2)": -0.01}}}, "doses": [{"dose": "MoO2I2", "sum": "MoO2I2(g) + 2 H* → Mo(s) + 2 HI(g) + 2 O*", "steps": [{"step": "MoO2I2(g) → MoO2I2*", "rev-vdW-DF2": [-6.28, 0.0, 3.6, 3.6, 3.5], "r²SCAN+rVV10": [-7.0, 0.0, 3.6, 3.6, 3.5], "optB88-vdW": [-6.14, 0.0, 3.6, 3.6, 3.5], "RPBE": [-4.01, 0.0, 3.6, 3.6, 3.5]}, {"step": "MoO2I2* → MoO2* + 2 I*, with no saddle by assumption", "note": "Many starts of MoO2I2* fell apart as they relaxed on the learned potential PET-MAD, so the simulation lets it split and rejoin with no saddle, beside any path that has one. DFT didn't test that.", "reaction_energy_eV": {"rev-vdW-DF2": -0.54, "r²SCAN+rVV10": -0.49, "optB88-vdW": -0.56, "RPBE": -0.6}}, {"step": "MoO2* → MoO* + O*", "rev-vdW-DF2": [0.02, 10.8, 11.1, 11.3], "r²SCAN+rVV10": [-0.01, 10.8, 11.1, 11.3], "optB88-vdW": [-0.01, 0.15, 11.0, 11.3, 11.5], "RPBE": [-0.07, 0.07, 11.8, 11.9, 12.0], "bonds_at_the_saddle": "Mo–O 3.15 Å", "log10_prefactor": 12.6}, {"step": "MoO* → Mo(s) + O*, as at a kink, with no saddle by assumption", "reaction_energy_eV": {"rev-vdW-DF2": -1.58, "r²SCAN+rVV10": -1.63, "optB88-vdW": -1.51, "RPBE": -1.52}}, {"step": "H* + I* → HI*", "times": "2", "rev-vdW-DF2": [2.44, 2.46, -13.0, -8.4, -5.2], "r²SCAN+rVV10": [2.66, 2.68, -15.2, -10.3, -6.8], "optB88-vdW": [2.44, 2.46, -12.9, -8.4, -5.2], "RPBE": [2.37, 2.41, -12.4, -8.0, -4.9], "bonds_at_the_saddle": "I–H 1.74 Å", "log10_prefactor": 13.2}, {"step": "HI* → HI(g)", "times": "2", "rev-vdW-DF2": [0.91, 0.91, 5.8, 7.4, 8.5], "r²SCAN+rVV10": [1.01, 1.01, 4.8, 6.6, 7.8], "optB88-vdW": [0.89, 0.89, 6.1, 7.6, 8.7], "RPBE": [0.32, 0.32, 12.2, 12.6, 12.9], "log10_prefactor": 15.4}]}, {"dose": "H2", "sum": "3 H2(g) + 2 O* → 2 H2O(g) + 2 H*", "steps": [{"step": "H2(g) → H2*", "times": "3", "rev-vdW-DF2": [-0.4, 0.0, 5.8, 5.7, 5.7], "r²SCAN+rVV10": [-0.49, 0.0, 5.8, 5.7, 5.7], "optB88-vdW": [-0.35, 0.0, 5.8, 5.7, 5.7], "RPBE": [-0.21, 0.0, 5.8, 5.7, 5.7]}, {"step": "H2* → 2 H*, with no saddle by assumption", "times": "3", "note": "Many starts of H2* fell apart as they relaxed on the learned potential PET-MAD, so the simulation lets it split and rejoin with no saddle, beside any path that has one. DFT didn't test that.", "reaction_energy_eV": {"rev-vdW-DF2": -1.01, "r²SCAN+rVV10": -1.13, "optB88-vdW": -0.99, "RPBE": -0.95}}, {"step": "H* + O* → OH*", "times": "4", "rev-vdW-DF2": [1.12, 1.76, -4.9, -1.6, 0.7], "r²SCAN+rVV10": [1.17, 1.86, -5.9, -2.5, 0.0], "optB88-vdW": [1.12, 1.82, -5.4, -2.1, 0.3], "RPBE": [1.11, 1.74, -4.6, -1.4, 0.8], "bonds_at_the_saddle": "O–H 1.16 Å", "log10_prefactor": 13.9}, {"step": "2 OH* → H2O* + O*", "times": "2", "rev-vdW-DF2": [0.32, 0.55, 8.0, 8.9, 9.5], "r²SCAN+rVV10": [0.41, 0.61, 7.4, 8.4, 9.1], "optB88-vdW": [0.34, 0.58, 7.7, 8.6, 9.2], "RPBE": [0.06, 0.52, 8.4, 9.2, 9.7], "bonds_at_the_saddle": "O–H 1.19 Å, H–O 1.23 Å", "log10_prefactor": 13.7}, {"step": "H2O* → H2O(g)", "times": "2", "rev-vdW-DF2": [0.68, 0.68, 8.4, 9.4, 10.2], "r²SCAN+rVV10": [0.79, 0.79, 7.2, 8.5, 9.3], "optB88-vdW": [0.69, 0.69, 8.3, 9.4, 10.1], "RPBE": [0.29, 0.29, 12.5, 12.9, 13.1], "log10_prefactor": 15.4}]}]}, "competing_reactions": {"fastest_steps_of_each_reactant_and_ligand": {"MoO2I2*": [{"step": "MoO2I2* → MoO2* + 2 I*, with no saddle by assumption", "values": "as above"}, {"step": "MoO2I2* → MoO2I* + I*", "rev-vdW-DF2": [-0.36, 0.35, 9.0, 9.6, 10.1], "r²SCAN+rVV10": [-0.3, 0.39, 8.6, 9.3, 9.8], "optB88-vdW": [-0.38, 0.29, 9.6, 10.2, 10.5], "RPBE": [-0.38, 0.33, 9.2, 9.8, 10.3], "bonds_at_the_saddle": "Mo–I 3.85 Å", "log10_prefactor": 12.7}, {"step": "MoO2I2* → MoOI2* + O*", "rev-vdW-DF2": [-0.27, 0.42, 8.5, 9.2, 9.8], "r²SCAN+rVV10": [-0.24, 0.45, 8.2, 9.0, 9.6], "optB88-vdW": [-0.32, 0.4, 8.7, 9.4, 10.0], "RPBE": [-0.33, 0.38, 8.9, 9.6, 10.1], "bonds_at_the_saddle": "Mo–O 2.69 Å", "log10_prefactor": 12.9}, {"step": "MoO2I2* → MoO2I2(g)", "rev-vdW-DF2": [6.28, 6.28, -47.5, -35.9, -27.9], "r²SCAN+rVV10": [7.0, 7.0, -55.2, -42.3, -33.3], "optB88-vdW": [6.14, 6.14, -46.0, -34.7, -26.9], "RPBE": [4.01, 4.01, -23.3, -16.0, -10.9], "log10_prefactor": 19.3}], "NH3*": [{"step": "NH3* + N* → NH2* + NH*", "rev-vdW-DF2": [-0.63, 0.58, 7.3, 8.1, 8.7], "r²SCAN+rVV10": [-0.65, 0.62, 7.0, 7.8, 8.4], "optB88-vdW": [-0.62, 0.6, 7.1, 7.9, 8.5], "RPBE": [-0.45, 0.7, 6.1, 7.1, 7.8], "bonds_at_the_saddle": "N–H 1.22 Å, N–H 1.45 Å", "log10_prefactor": 13.2}, {"step": "NH3* → NH2* + H*", "rev-vdW-DF2": [-0.83, 0.76, 5.8, 6.9, 7.7], "r²SCAN+rVV10": [-0.9, 0.78, 5.7, 6.8, 7.6], "optB88-vdW": [-0.82, 0.82, 5.2, 6.4, 7.3], "RPBE": [-0.65, 0.92, 4.1, 5.5, 6.5], "bonds_at_the_saddle": "N–H 1.33 Å", "log10_prefactor": 13.6}, {"step": "NH3* → NH3(g)", "rev-vdW-DF2": [1.12, 1.12, 4.3, 6.2, 7.5], "r²SCAN+rVV10": [1.21, 1.21, 3.3, 5.4, 6.8], "optB88-vdW": [1.12, 1.12, 4.3, 6.2, 7.4], "RPBE": [0.67, 0.67, 9.1, 10.2, 10.8], "log10_prefactor": 16.0}], "H2*": [{"step": "H2* → 2 H*", "rev-vdW-DF2": [-1.01, 0.07, 12.9, 12.9, 13.0], "r²SCAN+rVV10": [-1.13, 0.05, 13.0, 13.1, 13.1], "optB88-vdW": [-0.99, 0.09, 12.7, 12.8, 12.8], "RPBE": [-0.95, 0.07, 12.9, 12.9, 12.9], "bonds_at_the_saddle": "H–H 1.02 Å", "log10_prefactor": 13.5}, {"step": "H2* → H2(g)", "rev-vdW-DF2": [0.4, 0.4, 10.5, 11.1, 11.6], "r²SCAN+rVV10": [0.49, 0.49, 9.5, 10.3, 10.9], "optB88-vdW": [0.35, 0.35, 11.0, 11.6, 11.9], "RPBE": [0.21, 0.21, 12.6, 12.8, 13.0], "log10_prefactor": 14.7}]}, "the_precursor_alone": {"about": "One dose and purge of the precursor on the clean face at 400 °C, in rev-vdW-DF2's simulation.", "gases_given_off_less_taken_up_per_nm2": {"MoO2I2(g)": -11, "MoOI3(g)": 7.0, "I2(g)": 0.067, "MoOI2(g)": 0.014}, "left_on_each_nm2": {"O*": 14}, "doubt": "For its gases to leave at 400 °C, the model's crowding has to weaken their binding: MoOI3's by at least 4.2 eV. On a real face they may stay, or react in another way.", "one_of_its_routes": "MoO2I2(g) → 1/3 Mo(s) + 2/3 MoOI3(g) + 4/3 O*", "steps": [{"step": "MoO2I2(g) → MoO2I2*", "values": "as above"}, {"step": "MoO2I2* → MoOI2* + O*", "times": "2/3", "values": "as above"}, {"step": "MoO2I2* → MoO2* + 2 I*, with no saddle by assumption", "times": "1/3", "values": "as above"}, {"step": "MoOI2* + I* → MoOI3*", "times": "2/3", "rev-vdW-DF2": [0.24, 0.45, 7.8, 8.6, 9.2], "r²SCAN+rVV10": [0.24, 0.51, 7.1, 8.1, 8.7], "optB88-vdW": [0.25, 0.44, 7.9, 8.7, 9.3], "RPBE": [0.32, 0.48, 7.4, 8.3, 9.0], "bonds_at_the_saddle": "Mo–I 3.12 Å", "log10_prefactor": 12.5}, {"step": "MoOI3* → MoOI3(g)", "times": "2/3", "rev-vdW-DF2": [6.97, 6.97, -54.2, -41.4, -32.4], "r²SCAN+rVV10": [7.53, 7.53, -60.1, -46.3, -36.6], "optB88-vdW": [6.79, 6.79, -52.3, -39.8, -31.1], "RPBE": [4.58, 4.58, -28.7, -20.4, -14.5], "log10_prefactor": 19.9}, {"step": "MoO2* → MoO* + O*", "times": "1/3", "values": "as above"}, {"step": "MoO* → Mo(s) + O*, as at a kink, with no saddle by assumption", "times": "1/3", "values": "as above"}]}, "by_thermodynamics": {"about": "Each reactant's most favourable overall reaction by itself or with the film, whatever its rate, among the calculated solids and this network's gases, by rev-vdW-DF2's free energy at 300 °C.", "MoO2I2": {"reaction": "Mo(s) + MoO2I2(g) → MoI2(s) + MoO2(s)", "electronic energy, and free energy at 200, 300 and 400 °C with each gas at 1 bar, in eV": {"rev-vdW-DF2": [-2.69, -1.48, -1.24, -1.01], "r²SCAN+rVV10": [-3.13, -1.92, -1.68, -1.45], "optB88-vdW": [-2.95, -1.74, -1.5, -1.27], "RPBE": [-0.73, 0.47, 0.71, 0.95]}, "agreement": "The functionals disagree on the sign at 300 °C, where they differ by up to 2.39 eV, or 186% of its mean size."}, "NH3": {"reaction": "2 Mo(s) + NH3(g) → Mo2N(s) + 3/2 H2(g)", "electronic energy, and free energy at 200, 300 and 400 °C with each gas at 1 bar, in eV": {"rev-vdW-DF2": [-0.29, -0.78, -0.82, -0.86], "r²SCAN+rVV10": [-0.12, -0.61, -0.64, -0.69], "optB88-vdW": [-0.35, -0.84, -0.88, -0.92], "RPBE": [0.37, -0.12, -0.16, -0.2]}, "agreement": "The functionals agree on the sign at 300 °C, where they differ by up to 0.72 eV, or 115% of its mean size."}, "H2": "none"}, "decomposition_in_the_gas": {"method": "Single points in Gaussian bases in our DFT code, on PBE0-D3(BJ) structures, for the single steps that a search with the learned potential OrbMol-v2 found likeliest. Saddles have transition-state theory's rates, and bonds that break without one a ceiling, from rejoining at every collision. The rates are for 10 Pa of the vapour in 100 Pa of N2, and are forward ones alone, so less is lost where the products rejoin. Surfaces, chains and routes of several steps aren't counted, and can be far faster. Against 5 measured rates of silanes' and aluminium alkyls' eliminations at high pressure, the rates were off by a mean factor of 18.1 in ωB97M-V, 19.8 in PBE0-D3(BJ) and 86.0 in r²SCAN-D4. As free-energy barriers, in ωB97M-V, 8 differences between them of over 0.2 eV (0.68 on average) were 29% off, and 100% had the right sign. So ωB97M-V missed our pass mark (tenfold, with differences under 50% off and 85% right in sign). No transition metal's rate was checked, nor the slowing at low pressure. These rates aren't in the simulation.", "MoO2I2": {"fastest_at_400_°C": "MoO2I2 → MoO2I + I", "log10 of a ceiling on the calculated channels' forward rate per second at 200, 300 and 400 °C": {"ωB97M-V": [-12.8, -8.4, -5.3], "PBE0-D3(BJ)": [-15.4, -10.5, -7.0], "r²SCAN-D4": [-16.6, -11.4, -7.8], "ωB97M(2)": [-16.1, -11.0, -7.5], "CCSD(T)": [-15.3, -10.3, -6.9]}}, "NH3": {"fastest_at_400_°C": "NH3 → NH2 + H", "log10 of a ceiling on the calculated channels' forward rate per second at 200, 300 and 400 °C": {"ωB97M-V": [-38.2, -29.6, -23.6], "PBE0-D3(BJ)": [-36.8, -28.6, -22.7], "r²SCAN-D4": [-36.3, -28.1, -22.3], "ωB97M(2)": [-38.4, -29.8, -23.8], "CCSD(T)": [-37.9, -29.4, -23.5]}}, "H2": {"fastest_at_400_°C": "H2 → 2 H", "log10 of a ceiling on the calculated channels' forward rate per second at 200, 300 and 400 °C": {"ωB97M-V": [-39.8, -31.6, -25.8], "PBE0-D3(BJ)": [-38.0, -30.1, -24.5], "r²SCAN-D4": [-39.4, -31.3, -25.6], "ωB97M(2)": [-39.8, -31.6, -25.8], "CCSD(T)": [-40.2, -31.9, -26.1]}}}}, "simulated_growth": {"about": "Simulated every 25 °C. Growth is the metal's atoms a nm² in the last cycle, and counts from 0.15. It's unlimited, as in chemical vapour deposition, if it's over 30 or if a dose of the precursor by itself still deposits over a quarter as much after 200 to 1,900 s of it, on the shared steps, which lack any traps or routes that this cycle's add. That deposit may then still be changing, by tenfold or more. What one reactant deposits otherwise is named at about that share, and etching is a net loss of the metal. Such rates assume an endless supply of gas. Self-limited growth needn't be saturated, since the cycle may clear the residues that stop a reactant by itself. A window is where growth is self-limited, the metal's share of the deposit is within 9 at.% of the film's, the precursor doesn't go on depositing with its residues, and no foreign solid is named. One is named only if it's favoured at the end of every dose (in unlimited growth, of the precursor's), among the elements and the incomplete set of compounds, nearly all binary, that were calculated. The face also has to hold over one atom a nm² of each of its foreign elements, even if only in whole ligands, so a solid may be favoured within a window too. Of several, the one that gains most for each of its atoms is named, though another may be more stable. All four functionals put every checked deposition from a halide, a carbonyl or RuO4 too far uphill, by about half of its enthalpy's mean size, so a lack of growth, or etching, may be false even where they agree.", "doubt": "In rev-vdW-DF2 MoO2I2's dose is over 10,000 times its vapour pressure at 50 to 75 °C, so it would probably just condense there. The model doesn't let it, so any growth there may be false. Near or below the simulated amounts of O*, DFT's layers rebuild the face or react, so their saturation is unsure, and a real face may go on reacting.", "rev-vdW-DF2": {"outcomes": {"50 to 400 °C": "no growth of Mo, with solid MoN favoured", "425 °C": "no growth of Mo, with solid Mo2N favoured", "450 to 650 °C": "no growth of Mo"}, "°C": [100, 150, 200, 250, 300, 350, 400], "Mo in a cycle": [0, 0, 0.0091, 0, 0, 0, 0], "Mo from the precursor alone": [0, 0, 0, 0, 0.0086, 0, 0], "earlier_cycles_that_did_grow_where_the_last_doesn't,_if_ten_or_more": {"275 °C": 10}, "at_400_°C_where_the_cycles_give_no_growth": {"left_on_each_nm2": {"O*": 14, "N*": 8.2}, "most_limiting_step": "2 OH* → H2O* + O*, in the dose and purge of H2. Its barrier on the bare face is 0.55 eV. Made ten times faster both ways, it raises the growth a few cycles later from 2.4e-05 to 0.0029, the most of 22 tried that pile up no residue. Over the last 20 of 200 more cycles the mean growth is 0.0029 with that haste, and 2.4e-05 without."}}, "r²SCAN+rVV10": {"outcomes": {"50 to 75 °C": "no growth of Mo, with solid MoO2 favoured", "100 to 450 °C": "no growth of Mo, with solid MoN favoured", "475 to 650 °C": "no growth of Mo"}, "°C": [100, 150, 200, 250, 300, 350, 400], "Mo in a cycle": [0, 0, 0, 0.0089, 0, 0, 0], "Mo from the precursor alone": [0, 0, 0, 0.027, 0, 0, 0], "still_changing_in_the_last_cycle": "275 °C", "at_400_°C_where_the_cycles_give_no_growth": {"left_on_each_nm2": {"O*": 14, "N*": 10}, "most_limiting_step": "2 OH* → H2O* + O*, in the dose and purge of H2. Its barrier on the bare face is 0.61 eV. Made ten times faster both ways, it raises the growth a few cycles later from 0.00072 to 0.0018, the most of 22 tried that pile up no residue. Over the last 20 of 200 more cycles the mean growth is 0.0018 with that haste, and 0.00072 without."}}, "optB88-vdW": {"outcomes": {"50 to 375 °C": "no growth of Mo, with solid MoN favoured", "400 to 500 °C": "no growth of Mo, with solid MoO2 favoured", "525 to 650 °C": "no growth of Mo"}, "°C": [100, 150, 200, 250, 300, 350, 400], "Mo in a cycle": [0, 0, 0.015, 0, 0, 0, 0], "Mo from the precursor alone": [0, 0, 0.012, 0.025, 0, 0, 0], "still_changing_in_the_last_cycle": "225 °C", "earlier_cycles_that_did_grow_where_the_last_doesn't,_if_ten_or_more": {"250 °C": 10}, "at_400_°C_where_the_cycles_give_no_growth": {"left_on_each_nm2": {"O*": 14, "N*": 8.1}, "most_limiting_step": "2 OH* → H2O* + O*, in the dose and purge of H2. Its barrier on the bare face is 0.58 eV. Made ten times faster both ways, it raises the growth a few cycles later from 0.00051 to 0.0026, the most of 22 tried that pile up no residue. Over the last 20 of 200 more cycles the mean growth is 0.0026 with that haste, and 0.00051 without."}}, "RPBE": {"outcomes": {"50 to 650 °C": "no growth of Mo"}, "°C": [100, 150, 200, 250, 300, 350, 400], "Mo in a cycle": [0, 0, 0, 0, 0, 0, 0], "Mo from the precursor alone": [0, 0, 0, 0, 0, 0, 0], "at_400_°C_where_the_cycles_give_no_growth": {"left_on_each_nm2": {"O*": 14, "N*": 7.7}, "most_limiting_step": "OH* + H* → H2O*, in the dose and purge of H2. Its barrier on the bare face is 1.71 eV. Made ten times faster both ways, it raises the growth a few cycles later from -7.9e-06 to 0.00012, the most of 23 tried that pile up no residue. Over the last 20 of 200 more cycles the mean growth is 0.00012 with that haste, and -7.9e-06 without."}}, "rev-vdW-DF2, if every adsorbate crowds every other": {"50 °C": "no growth of Mo, with solid MoO2 favoured", "75 to 250 °C": "no growth of Mo", "275 to 425 °C": "no growth of Mo, with solid MoO2 favoured", "450 to 650 °C": "no growth of Mo"}, "rev-vdW-DF2, if a metal atom can join or leave the film with one halogen, as at a kink": {"50 to 400 °C": "no growth of Mo, with solid MoN favoured", "425 °C": "no growth of Mo, with solid Mo2N favoured", "450 to 650 °C": "no growth of Mo"}}, "one_simulated_cycle": {"about": "Cycle 5 of rev-vdW-DF2's simulation at 400 °C, on each nm². Only the largest amounts are given.", "doses": [{"dose": "MoO2I2", "gases_given_off_less_taken_up": {"N2(g)": 0.041, "MoO2I2(g)": -0.0083, "MoOI2(g)": 0.0083}, "left_after_its_purge": {"O*": 14, "N*": 8.1}}, {"dose": "NH3", "gases_given_off_less_taken_up": {"H2(g)": 2.7, "NH3(g)": -1.8, "N2(g)": 0.61}, "left_after_its_purge": {"O*": 14, "N*": 8.7}}, {"dose": "H2", "gases_given_off_less_taken_up": {"N2(g)": 0.25, "H2(g)": -0.0084, "H2O(g)": 0.0083}, "left_after_its_purge": {"O*": 14, "N*": 8.2}}]}, "simulated_window_up_to_400_°C": {"rev-vdW-DF2": "none", "r²SCAN+rVV10": "none", "optB88-vdW": "none", "RPBE": "none", "agreement": "No functional has one.", "rev-vdW-DF2, if every adsorbate crowds every other": "none", "rev-vdW-DF2, if the steps whose tops weren't found have no barrier": "none", "rev-vdW-DF2, if a metal atom can join or leave the film with one halogen, as at a kink": "none"}}